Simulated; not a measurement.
{"formula": "IrP4", "space_group": "P2_1/c", "property": "orbital make-up of the electronic states", "method": {"name": "r²SCAN, with Löwdin's projections of the states", "program": "our DFT code", "known_error": "In our tests on 61 crystals, our DFT code and VASP agreed within 0.05 eV on a centre and 1 point on a share nine times in ten, but another choice of orbitals often changes a share by 10 to 60% of itself, and typically moves a centre by 0.1 eV, or by 0.3 for an early metal's d and 0.7 for a metal's p."}, "notes": ["Our DFT code projects the states on free atoms' orbitals, made orthogonal by Löwdin's method, and our own script averages over energy, so counts and shares are approximate.", "A shell's centre is the mean energy of the middle 80% of its filled states, over all its element's atoms, and its marks are the means around their 10% and 90% points. Its count includes its share of the bonds, so a formally empty shell has one too.", "Energies are from the Fermi level, and states are counted down to −12 eV, or −17 for P 3p. A shell may have gaps between its marks, so its centre is a mean and needn't be a level. Weight in a distant band can pull a mark far out, and the centre too.", "Densities of states are of both spins, and are converged to about 5%, except beside narrow peaks and in dips. Those at the Fermi level are averaged over about 0.1 eV, so beside a steep edge they take in its tail.", "The rest of the states lies in shells that aren't named, such as most elements' outer s, or in no orbital, as between the atoms. Most metals' empty p shells aren't projected on, so their neighbours' counts and shares take in part of that weight.", "These states are calculated without spin–orbit coupling, which would split Ir 5d."], "values": {"filled_shells": {"Ir 5d": {"electrons_per_atom": 7.9, "centre_eV": -4.26, "lower_mark_eV": -7.2, "upper_mark_eV": -2.3}, "P 3p": {"electrons_per_atom": 3.4, "centre_eV": -5.72, "lower_mark_eV": -11.2, "upper_mark_eV": -2.4}}, "states_at_the_fermi_level_per_eV_per_atom": 0.14, "mean_states_per_eV_per_atom_in_ranges_from_the_fermi_level": {"−1.5 to 0 eV": 0.13, "−0.3 to 0 eV": 0.15, "0 to 0.3 eV": 0.16, "0 to 1.5 eV": 0.33}, "shares_at_the_fermi_level_percent": {"P 3p": 47, "Ir 5d": 25, "the rest": 27}, "states_at_the_fermi_level_per_eV_per_atom_of_its_element": {"Ir 5d": 0.18, "P 3p": 0.083}}, "structure": {"cell": {"a": 4.864, "b": 4.815, "c": 6.808, "beta": 101.37}, "sites": [["Ir", "2a", 0, 0, 0], ["P", "4e", 0.2269, 0.183, 0.7494], ["P", "4e", 0.373, 0.6567, 0.0771]], "relaxed_in": "r²SCAN", "starting_structure": "a calculated one from the Alexandria database"}, "ground_state": {"method": "r²SCAN", "program": "our DFT code", "energy_above_hull_meV_per_atom": 103, "magnetic_order": "none"}, "notes_on_the_results": {"notes": ["Within 1.5 eV of the Fermi level the density of states, per eV and atom and averaged over about 0.1 eV, is highest (0.68) at +1.30 eV. Unaveraged, it is under 0.002, as in a gap or a very light band, from about −1.64 to −1.04 eV."]}, "run_times": {"this_property": ["Our DFT code, r²SCAN single point with density of states (10 atoms, 384 k-points, 1,960-point k-mesh for the density of states): 26 s on 16 vCPUs (AMD EPYC)."]}}